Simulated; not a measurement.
{"formula": "LaNi3In6", "space_group": "Pmmn", "property": "surface energy and work function", "of": {"face": "(0 1 1)", "termination": "La, with In at 0.28 Å beneath it as cut"}, "method": {"name": "r²SCAN on a slab", "program": "dft", "known_error": "In our r²SCAN tests, work functions were 0.2 eV too low on average and up to 0.7 (37 faces of 16 crystals), and five elements' mean surface energies within 21% of measurement; compounds' are untested."}, "notes": ["The slab has no spin, so any moment that Ni would take up at the face is left out.", "The surface stress is rough: in our test on one face of a metal, it went from 0.8 to 1.9 N/m with the mesh and the thickness.", "The cut breaks 19.1 La–In (3.33 to 3.88 Å), 12.8 In–In (3.07 to 3.24 Å), 9.6 Ni–In (2.56 to 2.74 Å) and 3.2 Ni–Ni (2.94 Å) bonds per nm², for the two new faces together.", "The slab is bare and stoichiometric. A learned potential (PET-OMat) chose its cut and starting positions, from which r²SCAN relaxed it. A reconstruction may have been missed, and no other thickness was tried."], "structure": {"origin_choice": 2, "cell": {"a": 4.383, "b": 7.573, "c": 12.131}, "sites": [["La", "2a", 0.25, 0.25, 0.1784], ["Ni", "2b", 0.25, 0.75, 0.0362], ["Ni", "4e", 0.25, 0.5758, 0.4341], ["In", "2a", 0.25, 0.25, 0.489], ["In", "2b", 0.25, 0.75, 0.25], ["In", "4e", 0.25, 0.0521, 0.9173], ["In", "4e", 0.25, 0.5439, 0.6592]], "relaxed_in": "r²SCAN", "starting_structure": "a calculated one from the Materials Project", "slab": {"atoms": 40, "thickness_A": 12.8, "surface_cell": {"a": 4.38, "b": 14.3, "gamma": 90.0}}}, "values": {"surface_energy_J_per_m2": 1.01, "work_function_eV": 3.62, "tensile_surface_stress_averaged_over_directions_N_per_m": 1.8, "outer_atoms_move_out_from_slab_middle_A": {"La": -0.29}}, "ground_state": {"method": "r²SCAN", "program": "dft", "energy_above_hull_meV_per_atom": 13, "magnetic_order": "none"}, "run_times": {"this_property": ["The learned potential PET-OMat, first guess at the structure, which DFT may not use (20 atoms): 10 s on 4 vCPUs (Intel Xeon).", "The learned potential PET-OMat, screening and relaxations of candidate slabs, 3 runs (at most 112 atoms): from 97 s (1 face) to 3.1 min (13 faces) on 16 vCPUs (AMD EPYC), summing to 7.6 min.", "r²SCAN relaxation in a fixed cell, 5 runs (cell with vacuum): from 29 s (20 atoms, 45 k-points, 4 steps) to 88 s (40 atoms, 27 k-points, 6 steps) on 16 vCPUs (AMD EPYC), summing to 4.8 min.", "r²SCAN single point, 9 runs: from 36 s (20 atoms, 104 k-points, cell with vacuum) to 92 s (40 atoms, 312 k-points) on 16 vCPUs, summing to 9.4 min.", "Together these used 5.8 vCPU-hours.", "These runs were for 5 cuts of its faces together."]}}